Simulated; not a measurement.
{"material": "amorphous Si₀.₆Ho₀.₄O₁.₈ on Si", "family": "amorphous insulators on silicon, germanium and other cubic channels", "design": {"channel": "Si", "host": "Si", "guest": "Ho", "share": 0.4, "nitrogen": 0}, "what": "one periodic stack of amorphous Si₀.₆Ho₀.₄O₁.₈ and Si(001), with two interfaces", "formula": "Ho18O97Si115", "method": "A stack is periodic, with two abrupt interfaces on Si(001), and has no native oxide, interlayer, hydrogen or fixed charge. The insulator has just enough extra anions to take the electrons of the faces' cut bonds. The insulator was melted and quenched between the faces by the learned potential PET-MAD, with every mass set to 25 u, under restraints that keep the channel whole, its back bonds free of anions, the anions apart and the film unpolarised. Then r²SCAN relaxed it for up to about eight steps at one k-point, with the channel's inner planes held, and lined up the two sides by the potentials at their atoms. The insulator's edges are medians over 6 cells of the glass alone, which PET-MAD quenched and r²SCAN relaxed. They are from PBE0 with 1/ε∞ of exact exchange, in one snapshot of PET-MAD's zero-point and 300 K vibrations. The channel's edges are HSE06's at r²SCAN's lattice, with the valence edge raised as spin–orbit coupling raises r²SCAN's. The code is our DFT code, but for the channel's lattice and spin–orbit shift and the glass's ε∞, which are VASP's.", "check_against_measurements": {"summary": "This method failed its check, against internal photoemission from one group on 12 channels and photoemission from seven groups on silicon. Between channels, a change in the insulator's conduction edge over the channel's valence edge was 0.68 eV off (root mean square), where 0.5 was allowed and predicting no change gives 0.70. A change of insulator was 0.69 eV off for electrons, against 0.64, and 0.87 for holes, against 0.92. Without silica, both were about twice as far off as predicting no change. Against internal photoemission, the conduction edges of insulators other than silica lay 0.5 eV too low on silicon, on average, and 0.5 eV too high on germanium. Barriers for holes were 0.7 eV too high on average, and Al₂O₃'s and HfO₂'s on silicon 0.9 to 2.3 eV too high. Nine of the alloy channels weren't compared, SiGe among them. The channel's gap, which the barrier for electrons subtracts, is unchecked, as are the density, the permittivity and the bonds.", "properties": {}}, "known_limit": "Where our DFT code holds a lanthanide's 4f shell in the core, it uses pslibrary's PAW files with an added f projector. That projector was set by agreement with VASP, so a repeat in VASP isn't wholly independent.", "caveats": ["The potential feels no long-range field, and it sets where the ions near the interface end up, and so the interface's dipole. Melting eight pairs again in r²SCAN moved their mean barriers by up to 0.7 eV, and the standard errors leave that out.", "A stack has a gap if r²SCAN gives it over 0.3 eV at its one k-point. The others are averaged in, and the mean is unsound if they are the majority.", "The learned potential treated Ho as Y. DFT has Ho with its 4f shell in the core, so the edges leave out any 4f levels.", "By our own rule, a cell is partly crystallised if its cations' strongest Bragg peak is over half a perfect crystal's. Glassy ones have 0.15 to 0.4 of it, and some lie between.", "The hybrid's gaps of these glasses can miss those of real films by about 2 eV either way. Silica's is 9.9 eV against a measured 8.9 (Afanas'ev and Stesmans, 2000)."], "against_photoemission": "This very pair wasn't compared. In the check's Si₀.₆Hf₀.₄O₂ on Si, the insulator's conduction edge over the channel's valence edge is 0.28 eV above one group's measured value, and the barrier for holes is 1.22 eV above one group's measured value. In the check's SiO₂ on Si, the insulator's conduction edge over the channel's valence edge is 0.11 eV below the median of 3 series of measurements (whose values span 0.2 eV), and the barrier for holes is 1.13 eV above the median of 5 series of measurements (whose values span 0.5 eV). This design may miss by another amount.", "this_stack": {"electron_barrier_ev": 1.916, "hole_barrier_ev": 4.681, "r2scan_gap_at_one_k_point_ev": 1.309}, "mean_of_all_stacks": {"electron_barrier_ev": 2.069, "hole_barrier_ev": 4.528, "percent_with_a_gap": 100.0}, "partly_crystallised": false, "strongest_bragg_peak_of_the_cations": 0.223, "mean_atom_of_the_channel_faces": {"bonds_to_insulator_anions": 2.0, "bonds_to_insulator_cations": 0.0, "bonds_along_the_face": 0.0, "share_with_under_four_bonds": 0.0}, "largest_force_left_ev_angstrom": 0.04, "quench_ps": 14.1, "structure_from_learned_potential": {"lattice_angstrom": [[10.88, 0.0, 0.0], [0.0, 10.88, 0.0], [0.0, 0.0, 32.83]], "sites_fractional": [["Si", 0.948, 0.9603, 0.414], ["Si", 0.2661, 0.2451, 0.4139], ["Si", 0.9835, 0.4786, 0.4185], ["Si", 0.2715, 0.768, 0.4196], ["Si", 0.481, 0.9726, 0.4153], ["Si", 0.7613, 0.2906, 0.4094], ["Si", 0.5547, 0.5456, 0.416], ["Si", 0.7523, 0.7508, 0.4038], ["Si", 0.1316, 0.3757, 0.3764], ["Si", 0.3762, 0.1139, 0.372], ["Si", 0.1205, 0.8718, 0.3777], ["Si", 0.3816, 0.6279, 0.378], ["Si", 0.6299, 0.3969, 0.3676], ["Si", 0.8644, 0.1247, 0.375], ["Si", 0.6192, 0.8775, 0.3695], ["Si", 0.8868, 0.6188, 0.3716], ["Si", 0.0018, 0.2484, 0.3341], ["Si", 0.244, 0.9951, 0.3323], ["Si", 0.0061, 0.7503, 0.3319], ["Si", 0.2535, 0.5028, 0.3342], ["Si", 0.501, 0.2514, 0.3325], ["Si", 0.7469, 0.0037, 0.3305], ["Si", 0.4961, 0.7473, 0.3311], ["Si", 0.7589, 0.5086, 0.3278], ["Si", 0.125, 0.125, 0.29], ["Si", 0.375, 0.375, 0.29], ["Si", 0.125, 0.625, 0.29], ["Si", 0.375, 0.875, 0.29], ["Si", 0.625, 0.125, 0.29], ["Si", 0.875, 0.375, 0.29], ["Si", 0.625, 0.625, 0.29], ["Si", 0.875, 0.875, 0.29], ["Si", 0.0, 0.0, 0.2485], ["Si", 0.25, 0.25, 0.2485], ["Si", 0.0, 0.5, 0.2485], ["Si", 0.25, 0.75, 0.2485], ["Si", 0.5, 0.0, 0.2485], ["Si", 0.75, 0.25, 0.2485], ["Si", 0.5, 0.5, 0.2485], ["Si", 0.75, 0.75, 0.2485], ["Si", 0.125, 0.375, 0.2071], ["Si", 0.375, 0.125, 0.2071], ["Si", 0.125, 0.875, 0.2071], ["Si", 0.375, 0.625, 0.2071], ["Si", 0.625, 0.375, 0.2071], ["Si", 0.875, 0.125, 0.2071], ["Si", 0.625, 0.875, 0.2071], ["Si", 0.875, 0.625, 0.2071], ["Si", 0.0, 0.25, 0.1657], ["Si", 0.25, 0.0, 0.1657], ["Si", 0.0, 0.75, 0.1657], ["Si", 0.25, 0.5, 0.1657], ["Si", 0.5, 0.25, 0.1657], ["Si", 0.75, 0.0, 0.1657], ["Si", 0.5, 0.75, 0.1657], ["Si", 0.75, 0.5, 0.1657], ["Si", 0.125, 0.125, 0.1243], ["Si", 0.375, 0.375, 0.1243], ["Si", 0.125, 0.625, 0.1243], ["Si", 0.375, 0.875, 0.1243], ["Si", 0.625, 0.125, 0.1243], ["Si", 0.875, 0.375, 0.1243], ["Si", 0.625, 0.625, 0.1243], ["Si", 0.875, 0.875, 0.1243], ["Si", 0.9979, 0.0011, 0.0803], ["Si", 0.2472, 0.2507, 0.0817], ["Si", 0.9958, 0.5013, 0.0832], ["Si", 0.2508, 0.7488, 0.0828], ["Si", 0.4986, 0.0014, 0.0837], ["Si", 0.7517, 0.2478, 0.0814], ["Si", 0.498, 0.5015, 0.0818], ["Si", 0.7476, 0.753, 0.0819], ["Si", 0.1114, 0.3695, 0.0413], ["Si", 0.3743, 0.124, 0.0416], ["Si", 0.1252, 0.8709, 0.041], ["Si", 0.3743, 0.6263, 0.0394], ["Si", 0.6229, 0.3755, 0.0412], ["Si", 0.8704, 0.1202, 0.0359], ["Si", 0.6174, 0.8757, 0.0413], ["Si", 0.8742, 0.6291, 0.0409], ["Si", 0.9635, 0.2766, 0.9944], ["Si", 0.2671, 0.9804, 0.0012], ["Si", 0.0243, 0.7238, 0.9989], ["Si", 0.2227, 0.513, 0.0043], ["Si", 0.5216, 0.2263, 0.001], ["Si", 0.7192, 0.0106, 0.996], ["Si", 0.4752, 0.7756, 0.9968], ["Si", 0.7617, 0.4897, 0.0013], ["O", 0.2049, 0.0415, 0.9624], ["O", 0.3983, 0.4139, 0.898], ["O", 0.9711, 0.5611, 0.5966], ["O", 0.5742, 0.8763, 0.856], ["Ho", 0.9863, 0.3883, 0.6387], ["O", 0.1984, 0.9988, 0.4933], ["O", 0.1553, 0.0847, 0.7618], ["Ho", 0.295, 0.9967, 0.5481], ["O", 0.0345, 0.5562, 0.8407], ["O", 0.1695, 0.3101, 0.743], ["O", 0.2225, 0.7013, 0.4611], ["O", 0.6296, 0.3784, 0.9027], ["Ho", 0.5991, 0.4068, 0.6123], ["O", 0.9816, 0.5504, 0.7572], ["O", 0.4383, 0.7753, 0.644], ["Ho", 0.1438, 0.3368, 0.5425], ["Ho", 0.3553, 0.016, 0.7488], ["Si", 0.1351, 0.6161, 0.4916], ["O", 0.7441, 0.9433, 0.9534], ["O", 0.2661, 0.6131, 0.8407], ["O", 0.1975, 0.7796, 0.6438], ["Si", 0.6655, 0.6833, 0.559], ["Si", 0.5163, 0.819, 0.6852], ["O", 0.6406, 0.9886, 0.6256], ["O", 0.7615, 0.0902, 0.8188], ["O", 0.8902, 0.7124, 0.7032], ["Si", 0.5032, 0.3031, 0.9106], ["O", 0.5348, 0.4686, 0.4595], ["Si", 0.7029, 0.372, 0.7934], ["Si", 0.4373, 0.2965, 0.7879], ["O", 0.848, 0.4824, 0.6875], ["Ho", 0.4058, 0.6083, 0.556], ["O", 0.4783, 0.9592, 0.6947], ["Si", 0.2595, 0.4014, 0.9189], ["O", 0.3945, 0.1569, 0.7961], ["O", 0.6613, 0.3283, 0.6699], ["O", 0.276, 0.432, 0.9662], ["Si", 0.1457, 0.6161, 0.8689], ["O", 0.8195, 0.327, 0.821], ["O", 0.3775, 0.8717, 0.4302], ["O", 0.5504, 0.0348, 0.454], ["Ho", 0.6687, 0.8086, 0.9127], ["Si", 0.0032, 0.0607, 0.6072], ["Si", 0.4562, 0.2664, 0.5509], ["Ho", 0.4859, 0.1043, 0.643], ["Si", 0.7556, 0.9219, 0.6058], ["Ho", 0.8217, 0.6238, 0.8333], ["O", 0.5319, 0.9386, 0.7824], ["O", 0.8573, 0.0283, 0.5894], ["O", 0.7126, 0.7592, 0.8021], ["O", 0.8311, 0.9452, 0.7118], ["Ho", 0.0919, 0.1023, 0.9156], ["O", 0.6408, 0.6118, 0.8831], ["Si", 0.8726, 0.1823, 0.8217], ["Si", 0.1097, 0.2145, 0.7798], ["O", 0.7172, 0.1036, 0.5115], ["Ho", 0.0628, 0.7575, 0.5866], ["O", 0.3906, 0.2994, 0.437], ["O", 0.9864, 0.0257, 0.4562], ["O", 0.4589, 0.4142, 0.5539], ["O", 0.1753, 0.3741, 0.6088], ["O", 0.2883, 0.5997, 0.7504], ["O", 0.5131, 0.2365, 0.5021], ["O", 0.0694, 0.5529, 0.6809], ["O", 0.8417, 0.4848, 0.8892], ["Si", 0.7091, 0.5027, 0.9099], ["Si", 0.5827, 0.8226, 0.8087], ["O", 0.1937, 0.2807, 0.9024], ["O", 0.4724, 0.2813, 0.9578], ["O", 0.6597, 0.7844, 0.6851], ["O", 0.9471, 0.4044, 0.5339], ["O", 0.4843, 0.0116, 0.5305], ["Si", 0.9493, 0.5781, 0.7104], ["O", 0.5983, 0.6029, 0.5952], ["Si", 0.0997, 0.0951, 0.4784], ["O", 0.3168, 0.2117, 0.5496], ["O", 0.6243, 0.1254, 0.9869], ["O", 0.7837, 0.5977, 0.5438], ["Si", 0.7772, 0.3501, 0.699], ["O", 0.1216, 0.3105, 0.817], ["Ho", 0.8507, 0.2088, 0.5456], ["O", 0.3773, 0.4091, 0.8115], ["O", 0.162, 0.5076, 0.9032], ["O", 0.1696, 0.1912, 0.4471], ["Si", 0.9779, 0.8062, 0.9076], ["Si", 0.5779, 0.0768, 0.501], ["Ho", 0.9647, 0.0799, 0.7142], ["O", 0.8726, 0.3773, 0.4292], ["O", 0.126, 0.6172, 0.9871], ["O", 0.5559, 0.6957, 0.5265], ["O", 0.6504, 0.262, 0.4429], ["O", 0.8548, 0.7519, 0.8853], ["O", 0.9916, 0.9475, 0.8998], ["Si", 0.2964, 0.2919, 0.7143], ["Si", 0.3039, 0.398, 0.6321], ["O", 0.4494, 0.7216, 0.7171], ["Si", 0.3717, 0.7205, 0.7609], ["O", 0.7248, 0.818, 0.5712], ["O", 0.8473, 0.8513, 0.4261], ["O", 0.8449, 0.8421, 0.6377], ["O", 0.5352, 0.7386, 0.9543], ["Ho", 0.5689, 0.081, 0.8326], ["O", 0.5847, 0.2798, 0.7993], ["O", 0.9934, 0.2474, 0.947], ["O", 0.286, 0.8374, 0.7623], ["O", 0.2697, 0.4034, 0.6817], ["O", 0.9596, 0.18, 0.8612], ["O", 0.0032, 0.208, 0.5936], ["O", 0.3688, 0.8782, 0.9866], ["O", 0.7132, 0.5437, 0.9572], ["O", 0.8629, 0.3866, 0.9886], ["O", 0.4179, 0.3312, 0.7399], ["O", 0.4147, 0.3031, 0.6298], ["Ho", 0.1603, 0.4941, 0.7886], ["O", 0.6556, 0.6539, 0.4273], ["O", 0.6608, 0.5041, 0.8091], ["O", 0.0428, 0.5411, 0.4594], ["O", 0.222, 0.5174, 0.5169], ["O", 0.8008, 0.391, 0.592], ["O", 0.8914, 0.2573, 0.6885], ["O", 0.2956, 0.7871, 0.5742], ["O", 0.3225, 0.1585, 0.6962], ["Ho", 0.2646, 0.624, 0.6816], ["O", 0.0678, 0.7011, 0.5248], ["Si", 0.5212, 0.3198, 0.4593], ["O", 0.0369, 0.1823, 0.5128], ["O", 0.7413, 0.358, 0.7464], ["Ho", 0.4703, 0.5497, 0.8452], ["Ho", 0.0039, 0.3667, 0.8795], ["Si", 0.3189, 0.8379, 0.6213], ["O", 0.9579, 0.1833, 0.7784], ["O", 0.4725, 0.7104, 0.7991], ["O", 0.345, 0.5396, 0.6239], ["O", 0.9689, 0.7699, 0.9558], ["O", 0.0882, 0.9641, 0.5813], ["O", 0.1027, 0.7414, 0.8888], ["Si", 0.8053, 0.8236, 0.6864], ["O", 0.0269, 0.051, 0.6547], ["Si", 0.8749, 0.4982, 0.5644], ["O", 0.4997, 0.1854, 0.8829], ["O", 0.3427, 0.9841, 0.617], ["O", 0.5656, 0.2168, 0.5802]]}, "structure_after_r2scan": {"lattice_angstrom": [[10.88, 0.0, 0.0], [0.0, 10.88, 0.0], [0.0, 0.0, 32.83]], "sites_fractional": [["Si", 0.9515, 0.96, 0.4141], ["Si", 0.2702, 0.2451, 0.4159], ["Si", 0.9889, 0.4766, 0.4183], ["Si", 0.2783, 0.7687, 0.4189], ["Si", 0.4866, 0.9708, 0.4152], ["Si", 0.7683, 0.2899, 0.4096], ["Si", 0.5606, 0.5457, 0.4169], ["Si", 0.757, 0.7503, 0.4051], ["Si", 0.1363, 0.3739, 0.377], ["Si", 0.3778, 0.1128, 0.3735], ["Si", 0.1233, 0.8707, 0.3782], ["Si", 0.387, 0.6273, 0.3783], ["Si", 0.6341, 0.3957, 0.3684], ["Si", 0.8671, 0.1231, 0.3751], ["Si", 0.6239, 0.8756, 0.3698], ["Si", 0.8898, 0.6179, 0.3725], ["Si", 0.0033, 0.2485, 0.3342], ["Si", 0.2452, 0.9956, 0.3325], ["Si", 0.007, 0.7503, 0.3319], ["Si", 0.2557, 0.5032, 0.3342], ["Si", 0.5014, 0.252, 0.333], ["Si", 0.7481, 0.0041, 0.3304], ["Si", 0.4985, 0.7481, 0.3309], ["Si", 0.7603, 0.5098, 0.328], ["Si", 0.125, 0.125, 0.29], ["Si", 0.375, 0.375, 0.29], ["Si", 0.125, 0.625, 0.29], ["Si", 0.375, 0.875, 0.29], ["Si", 0.625, 0.125, 0.29], ["Si", 0.875, 0.375, 0.29], ["Si", 0.625, 0.625, 0.29], ["Si", 0.875, 0.875, 0.29], ["Si", 0.0, 0.0, 0.2485], ["Si", 0.25, 0.25, 0.2485], ["Si", 0.0, 0.5, 0.2485], ["Si", 0.25, 0.75, 0.2485], ["Si", 0.5, 0.0, 0.2485], ["Si", 0.75, 0.25, 0.2485], ["Si", 0.5, 0.5, 0.2485], ["Si", 0.75, 0.75, 0.2485], ["Si", 0.125, 0.375, 0.2071], ["Si", 0.375, 0.125, 0.2071], ["Si", 0.125, 0.875, 0.2071], ["Si", 0.375, 0.625, 0.2071], ["Si", 0.625, 0.375, 0.2071], ["Si", 0.875, 0.125, 0.2071], ["Si", 0.625, 0.875, 0.2071], ["Si", 0.875, 0.625, 0.2071], ["Si", 0.0, 0.25, 0.1657], ["Si", 0.25, 0.0, 0.1657], ["Si", 0.0, 0.75, 0.1657], ["Si", 0.25, 0.5, 0.1657], ["Si", 0.5, 0.25, 0.1657], ["Si", 0.75, 0.0, 0.1657], ["Si", 0.5, 0.75, 0.1657], ["Si", 0.75, 0.5, 0.1657], ["Si", 0.125, 0.125, 0.1243], ["Si", 0.375, 0.375, 0.1243], ["Si", 0.125, 0.625, 0.1243], ["Si", 0.375, 0.875, 0.1243], ["Si", 0.625, 0.125, 0.1243], ["Si", 0.875, 0.375, 0.1243], ["Si", 0.625, 0.625, 0.1243], ["Si", 0.875, 0.875, 0.1243], ["Si", 0.9973, 0.0016, 0.0808], ["Si", 0.2469, 0.2513, 0.0822], ["Si", 0.9967, 0.5007, 0.0834], ["Si", 0.2506, 0.7489, 0.0831], ["Si", 0.4983, 0.0019, 0.0839], ["Si", 0.7508, 0.2481, 0.0811], ["Si", 0.4977, 0.5016, 0.0821], ["Si", 0.7469, 0.7538, 0.0825], ["Si", 0.1129, 0.3695, 0.0411], ["Si", 0.3727, 0.1248, 0.042], ["Si", 0.1241, 0.8719, 0.0417], ["Si", 0.3749, 0.6268, 0.0396], ["Si", 0.6202, 0.3755, 0.0408], ["Si", 0.8706, 0.1202, 0.0357], ["Si", 0.6172, 0.8755, 0.0417], ["Si", 0.8741, 0.6303, 0.042], ["Si", 0.9643, 0.2778, 0.9955], ["Si", 0.2659, 0.9809, 0.0023], ["Si", 0.0247, 0.7239, 0.0005], ["Si", 0.2232, 0.5149, 0.0052], ["Si", 0.5191, 0.2248, 0.0012], ["Si", 0.7178, 0.0105, 0.997], ["Si", 0.4743, 0.7774, 0.998], ["Si", 0.7632, 0.49, 0.0032], ["O", 0.2026, 0.0435, 0.9636], ["O", 0.3999, 0.4169, 0.8977], ["O", 0.9789, 0.5552, 0.5962], ["O", 0.5658, 0.8832, 0.8566], ["Ho", 0.9973, 0.3803, 0.6356], ["O", 0.2055, 0.9939, 0.4927], ["O", 0.1585, 0.085, 0.7634], ["Ho", 0.3068, 0.989, 0.5461], ["O", 0.0309, 0.5557, 0.8402], ["O", 0.1706, 0.3094, 0.7434], ["O", 0.2313, 0.7002, 0.4608], ["O", 0.6317, 0.3775, 0.908], ["Ho", 0.609, 0.3955, 0.6122], ["O", 0.0004, 0.5399, 0.7527], ["O", 0.4538, 0.7759, 0.6431], ["Ho", 0.1594, 0.333, 0.5372], ["Ho", 0.3551, 0.0175, 0.7483], ["Si", 0.1461, 0.6127, 0.4901], ["O", 0.7407, 0.9424, 0.9541], ["O", 0.2638, 0.6126, 0.8405], ["O", 0.2128, 0.7765, 0.6438], ["Si", 0.6722, 0.6728, 0.5598], ["Si", 0.5194, 0.8212, 0.6862], ["O", 0.6428, 0.9834, 0.6262], ["O", 0.7613, 0.0925, 0.8207], ["O", 0.8892, 0.706, 0.7063], ["Si", 0.5027, 0.3041, 0.9111], ["O", 0.5402, 0.469, 0.4611], ["Si", 0.7074, 0.3758, 0.792], ["Si", 0.442, 0.2999, 0.7844], ["O", 0.865, 0.4766, 0.6839], ["Ho", 0.4123, 0.599, 0.5548], ["O", 0.4785, 0.9614, 0.6946], ["Si", 0.2608, 0.4047, 0.9189], ["O", 0.399, 0.1609, 0.7938], ["O", 0.6738, 0.3263, 0.6699], ["O", 0.2783, 0.4392, 0.9658], ["Si", 0.1418, 0.6168, 0.8683], ["O", 0.8202, 0.3283, 0.8209], ["O", 0.3837, 0.8712, 0.4319], ["O", 0.5599, 0.0324, 0.4539], ["Ho", 0.6626, 0.8132, 0.9134], ["Si", 0.0077, 0.0462, 0.6094], ["Si", 0.4624, 0.2576, 0.5501], ["Ho", 0.4883, 0.1003, 0.642], ["Si", 0.7581, 0.9133, 0.6075], ["Ho", 0.8153, 0.6255, 0.838], ["O", 0.5297, 0.9401, 0.7824], ["O", 0.8624, 0.0163, 0.5909], ["O", 0.7057, 0.7585, 0.8063], ["O", 0.8382, 0.9411, 0.7157], ["Ho", 0.0934, 0.1063, 0.9168], ["O", 0.6402, 0.6099, 0.8846], ["Si", 0.8736, 0.1839, 0.8225], ["Si", 0.1111, 0.2153, 0.7804], ["O", 0.7267, 0.1026, 0.513], ["Ho", 0.0813, 0.7474, 0.5862], ["O", 0.3957, 0.2994, 0.4389], ["O", 0.9935, 0.0301, 0.4556], ["O", 0.4595, 0.4052, 0.555], ["O", 0.1853, 0.3676, 0.6035], ["O", 0.2868, 0.6016, 0.7503], ["O", 0.5224, 0.2339, 0.5023], ["O", 0.0771, 0.5646, 0.6761], ["O", 0.8413, 0.4847, 0.8912], ["Si", 0.7092, 0.5035, 0.9127], ["Si", 0.5766, 0.8255, 0.81], ["O", 0.195, 0.2831, 0.9031], ["O", 0.4649, 0.2732, 0.9572], ["O", 0.6613, 0.7853, 0.691], ["O", 0.9621, 0.3953, 0.5354], ["O", 0.4942, 0.0105, 0.5302], ["Si", 0.9604, 0.576, 0.7074], ["O", 0.6048, 0.5894, 0.5953], ["Si", 0.107, 0.0927, 0.4792], ["O", 0.3238, 0.2011, 0.5492], ["O", 0.6227, 0.125, 0.9875], ["O", 0.7904, 0.5881, 0.5438], ["Si", 0.7908, 0.3493, 0.6984], ["O", 0.1245, 0.3109, 0.8177], ["Ho", 0.8662, 0.1992, 0.5469], ["O", 0.3857, 0.4117, 0.8096], ["O", 0.1607, 0.5084, 0.9027], ["O", 0.1786, 0.2029, 0.4536], ["Si", 0.9754, 0.809, 0.9095], ["Si", 0.5888, 0.0754, 0.5003], ["Ho", 0.9718, 0.0751, 0.7155], ["O", 0.8785, 0.3761, 0.4307], ["O", 0.1258, 0.618, 0.9878], ["O", 0.5622, 0.6884, 0.5277], ["O", 0.6592, 0.2623, 0.4443], ["O", 0.8502, 0.7555, 0.8879], ["O", 0.9935, 0.9501, 0.902], ["Si", 0.292, 0.29, 0.7126], ["Si", 0.3082, 0.3939, 0.63], ["O", 0.4437, 0.7266, 0.7169], ["Si", 0.3669, 0.724, 0.7609], ["O", 0.7294, 0.8064, 0.5739], ["O", 0.8511, 0.8518, 0.4279], ["O", 0.8414, 0.8371, 0.6414], ["O", 0.5336, 0.741, 0.9548], ["Ho", 0.5685, 0.0854, 0.8311], ["O", 0.5904, 0.2803, 0.7937], ["O", 0.9943, 0.2503, 0.9475], ["O", 0.2833, 0.8423, 0.7631], ["O", 0.2578, 0.3959, 0.6785], ["O", 0.9605, 0.1834, 0.8621], ["O", 0.0056, 0.1949, 0.5984], ["O", 0.3678, 0.8795, 0.9875], ["O", 0.7162, 0.5494, 0.9594], ["O", 0.8631, 0.3872, 0.9894], ["O", 0.4148, 0.3355, 0.7368], ["O", 0.4225, 0.3027, 0.6324], ["Ho", 0.1622, 0.493, 0.7888], ["O", 0.6603, 0.6544, 0.4294], ["O", 0.6603, 0.5032, 0.8106], ["O", 0.05, 0.5369, 0.46], ["O", 0.2349, 0.5135, 0.515], ["O", 0.8109, 0.3821, 0.5916], ["O", 0.9027, 0.2519, 0.6896], ["O", 0.3078, 0.7805, 0.5738], ["O", 0.3181, 0.1552, 0.6961], ["Ho", 0.2692, 0.6192, 0.6809], ["O", 0.082, 0.6941, 0.5252], ["Si", 0.529, 0.3203, 0.4592], ["O", 0.0461, 0.1714, 0.5165], ["O", 0.7546, 0.3721, 0.7455], ["Ho", 0.4712, 0.5512, 0.8445], ["Ho", 0.0042, 0.3679, 0.8807], ["Si", 0.3325, 0.8336, 0.6205], ["O", 0.9597, 0.1818, 0.7796], ["O", 0.4672, 0.7129, 0.7996], ["O", 0.3468, 0.5371, 0.6233], ["O", 0.9689, 0.7713, 0.9574], ["O", 0.0932, 0.9516, 0.5828], ["O", 0.097, 0.7404, 0.889], ["Si", 0.8077, 0.8207, 0.69], ["O", 0.0307, 0.0313, 0.657], ["Si", 0.8844, 0.4906, 0.5639], ["O", 0.5025, 0.1924, 0.8805], ["O", 0.3509, 0.9805, 0.6152], ["O", 0.5674, 0.2103, 0.5814]]}, "definitions": "The barrier for holes is the channel's valence edge less the insulator's, and that for electrons is the insulator's conduction edge less the channel's. By our own rule, the glass's valence edge passes over one filled level for every 20 anions, which in oxides usually puts it 0.2 to 0.7 eV under the highest, and with nitrogen can put it further. Its conduction edge passes over up to as many empty levels that are spread over fewer than ten atoms.", "run_times": ["r²SCAN and HSE06 on the channel's crystal in our DFT code (8 atoms): 26 s on 16 vCPUs (Intel Xeon).", "melt, quench and vibrations of the glass with PET-MAD, 6 runs (112 atoms): 2,403 to 2,603 s each on 4 vCPUs (AMD EPYC).", "r²SCAN relaxation of the glass in our DFT code, 6 runs (112 atoms): 119 to 552 s each on 16 vCPUs (AMD EPYC, Intel Xeon).", "levels of the glass in our DFT code, once with HSE06 and twice with dielectric-dependent PBE0, 6 runs (112 atoms): 223 to 451 s each on 16 vCPUs (AMD EPYC, Intel Xeon).", "melt and quench of the insulator on the channel with PET-MAD, 10 runs (230 atoms): 1,124 to 1,231 s each on 16 vCPUs (AMD EPYC).", "r²SCAN relaxation of the stack in our DFT code, 10 runs (230 atoms): 161 to 408 s each on 16 vCPUs (AMD EPYC, Intel Xeon)."]}